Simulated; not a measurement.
{"series": "Crystals of M(C8H8)(C5H5) (C8H8 is C1=CC=CC=CC=C1; C5H5 is c1cc[cH-]c1)", "what_changes": "the metal M, or the crystal's form", "about": "These values are gathered from the members' own records, and the series may have further members that aren't given here. A pair of members is compared in the methods that have both. The methods disagree on it if two put it in opposite orders, each by more than any stated margin, and it's otherwise too close to tell if one is within that margin. Signs are counted likewise. A percentage is null where the mean size is within the margin. Agreement between methods doesn't show that they're right.", "quantities": [{"quantity": "the static energy of sublimation, in kJ/mol", "methods_and_checks": ["Plane-wave PAW DFT in VASP 6.6.1, at 520 eV, without spin–orbit coupling. rev-vdW-DF2 relaxed the crystal, with its cell and in its starting symmetry unless a mode at Γ proved clearly unstable, and the free molecule. r²SCAN-D4, r²SCAN+rVV10 and, in all but the dearest crystals, PBE0-D4 are single points on those structures. The compound is taken to stay this crystal and to evaporate whole: melting, other crystal forms, the loss of a ligand and decomposition weren't calculated, so a value doesn't show that it can be sublimed. In a check against measurements, rev-vdW-DF2 met our marks for enthalpies and temperatures, but missed our mark for changes between like compounds. They're mostly halides, carbonyls, cyclopentadienyls and β-diketonates, with no amide or alkoxide. Some vibrations, single points and gases' shapes were redone after its first scores. On 69 measured crystals the enthalpy's mean error was 13% in rev-vdW-DF2, 13% in r²SCAN-D4, 19% in r²SCAN+rVV10 and 11% in PBE0-D4, with biases of +8%, +3%, +17% and +3%. Part of that is the measurements', as two of one compound differ by 13% on average, in the 39 that have several. In rev-vdW-DF2 the change between 92 like pairs was off by 14 kJ/mol (81% of its mean size), with the right sign in 40 of the 53 changes of 10 kJ/mol or more. On 29, the kelvins at which a measured pressure is reached were off by 8%, 12%, 8% and 12%, in that order of methods, and the pressures by a mean 1.0, 1.6, 1.0 and 1.7 powers of ten. For the 16 metal-organics, hypothetical packings included, log10 of the calculated pressure over the measured one averaged +1.2, +1.9, +0.1 and +2.4, and 9 M(acac)3's entropies of sublimation were 12 to 20% too high, which r²SCAN+rVV10's high enthalpies offset. Hypothetical packings were off by 24% in 25 enthalpies and 15% in 6 temperatures, in rev-vdW-DF2. The worst temperature, ZrBr4's, was off by -44%."], "members": [{"member": "Co(C8H8)(C5H5) in P2_1/c, COD 2007533", "rev-vdW-DF2": 97.5, "r²SCAN-D4": 90.5, "r²SCAN+rVV10": 102.6, "PBE0-D4": 88.4}, {"member": "Rh(C8H8)(C5H5) in P2_1/c, hypothetical, packed as its analogue in COD 2007533", "rev-vdW-DF2": 98.4, "r²SCAN-D4": 94.3, "r²SCAN+rVV10": 103.9, "PBE0-D4": 95.1}, {"member": "Ir(C8H8)(C5H5) in P2_1/c, hypothetical, packed as its analogue in COD 2007533", "rev-vdW-DF2": 101.1, "r²SCAN-D4": 96.3, "r²SCAN+rVV10": 106.4, "PBE0-D4": 98.3}], "agreement": {"margin": 2.0, "all methods": {"on_each_member's_sign": {"agree": 3, "disagree": 0}, "on_each_pair's_order": {"agree": 1, "disagree": 0, "too_close_to_tell": 2}}, "r²SCAN-D4 against rev-vdW-DF2": {"on_each_member's_sign": {"agree": 3, "disagree": 0}, "on_each_pair's_order": {"agree": 1, "disagree": 0, "too_close_to_tell": 2}, "mean_difference": -5.3, "mean_absolute_difference_as_percent_of_the_mean_size": 5.4, "mean_absolute_difference_in_changes_between_members_as_percent_of_their_mean_size": 80.6}, "r²SCAN+rVV10 against rev-vdW-DF2": {"on_each_member's_sign": {"agree": 3, "disagree": 0}, "on_each_pair's_order": {"agree": 2, "disagree": 0, "too_close_to_tell": 1}, "mean_difference": 5.3, "mean_absolute_difference_as_percent_of_the_mean_size": 5.4, "mean_absolute_difference_in_changes_between_members_as_percent_of_their_mean_size": 11.1}, "PBE0-D4 against rev-vdW-DF2": {"on_each_member's_sign": {"agree": 3, "disagree": 0}, "on_each_pair's_order": {"agree": 2, "disagree": 0, "too_close_to_tell": 1}, "mean_difference": -5.07, "mean_absolute_difference_as_percent_of_the_mean_size": 5.1, "mean_absolute_difference_in_changes_between_members_as_percent_of_their_mean_size": 175.0}}}]}